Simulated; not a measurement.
{"material": "amorphous SiO₂/largely crystalline HfO₂ with an oxide layer of 75% Sn and 25% Al", "family": "dipole layers between amorphous silica and largely crystalline hafnia", "design": {"dopant": "Sn", "codopant": "Al", "share": 25}, "added_cations_1e14_per_cm2": {"Al": 1.81, "Sn": 5.44}, "method": "Learned potentials made this structure. NEP89 quenched the two films, and PET-MAD relaxed them, and then, with every mass set to 25 u, melted the middle of the stack at 5000 K, held it at 3200 K for 4.5 ps, cooled it to 1400 K in 9 ps and then to 100 K, and relaxed it. r²SCAN at 500 eV (PAW, Γ point, dipole correction) then relaxed it for up to 12 steps, towards 0.12 eV/Å. Atoms tagged 0 stayed where the potentials put them, and those tagged 2 moved as one body. The undoped stacks' and crystalline oxides' values were calculated beforehand in the DFT code, with the same PAW files. A threshold shift is the vacuum step of a blank, which is the same stack with a layer of HfO₂, less this stack's.", "check_against_measurements": "This method missed its check: for six elements, differences between mean shifts were 0.32 V off, where 0.25 was allowed and predicting no change gives 0.44. That supports a large change's direction, and not its size. The other quantities are unchecked. Measured with Al alone, in other stacks: +40 mV for each 10¹⁴/cm² (Suarez-Segovia et al., IEEE Electron Device Letters), and +0.12 V for 0.56 nm of its oxide (Zheng et al., IEEE Transactions on Electron Devices, 2022). No measured shift was compared for Sn.", "limits": "There is no silicon channel, gate metal or fixed charge, and the layer was put at the interface by hand. The potentials have no explicit long-range electrostatics. PET-MAD's energies favour large dipoles more than r²SCAN's do, so it probably exaggerates differences between layers. The slab's free faces can set its gap. The melt's height is fixed by an assumed volume for each oxide, which the added thickness mostly repeats.", "note": "This is one small glass. Its step scatters from glass to glass by 0.6 to 1.2 V, depending on the layer, so only the mean of many is a prediction. A state's shares are as the DFT code divides it among the atoms, and another division would give other shares.", "zero_of_the_shifts": "The blank only adds HfO₂ to HfO₂, which should shift nothing, yet its vacuum step lies 0.26 ± 0.05 V from that of the stack with no layer, for an unknown cause. So the zero of these shifts is unsure by about that much, and those from the blank were mostly more negative than the measured ones.", "threshold_shift_of_all_cells_V": {"mean": 0.015, "standard_error": 0.067, "cells": 117, "mean_from_the_stack_with_no_layer": 0.282}, "r2SCAN": {"vacuum_step_hafnia_less_silica_eV": -1.468, "slab_gap_eV": 3.149, "highest_filled_state_shares": {"O": 0.96, "Si": 0.0, "Hf": 0.04, "Sn": 0.0, "Al": 0.0}, "lowest_empty_state_shares": {"O": 0.6, "Si": 0.02, "Hf": 0.04, "Sn": 0.32, "Al": 0.01}, "threshold_shift_V": -0.171, "largest_force_left_eV_per_angstrom": 0.108, "dopants": {"Al": {"effective_coordination_number": 3.87, "oxygen_bond_angstrom": 1.775, "share_of_its_oxygens_on_Si": 0.38, "share_of_its_oxygens_on_Hf": 0.5}, "Sn": {"effective_coordination_number": 4.93, "oxygen_bond_angstrom": 2.021, "share_of_its_oxygens_on_Si": 0.32, "share_of_its_oxygens_on_Hf": 0.55}}, "Si_O_Si_bridges": 43, "oxygens_on_one_Si": 10, "O_O_bonds": 0}, "HSE06_on_that_structure": {"vacuum_step_hafnia_less_silica_eV": -1.576, "slab_gap_eV": 4.227}, "structure_from_the_learned_potentials": {"cell_angstrom": [10.5, 10.5, 29.0], "elements": "O O Si O Si O Si O O O O Si O Si O O Si O O O O O O Si O O O O Si O O O Si Si Si O O Si O O Si O Si O O Si Si O O Si O Si Si O Si Si O O O O O O O O O O O Si O O Si Si O O Hf Hf O O O Hf Hf O O O O Hf Hf O Hf O Hf Hf O O O O O O O Hf Hf O O O O O O O O O Hf Hf O O O Hf Hf O O Hf O Hf O O O O Hf O Hf Hf O Hf Hf O O O O O Hf O Hf O O O O O O Sn Sn O Al O Sn Sn O Sn O O Al O O O Sn O O O O", "tags": "00001100111011010101000000110000100001011011001110101111010001100100101011122122111212212221211121221111211112211212122221222111222112221212122111111111111111111111111", "positions_angstrom": [[2.664, 7.051, 7.435], [5.564, 3.476, 7.906], [6.219, 0.589, 6.936], [2.446, 10.055, 8.846], [3.646, 3.377, 11.896], [7.646, 10.324, 10.41], [6.163, 3.412, 6.405], [1.375, 8.033, 5.402], [5.884, 10.383, 12.473], [6.684, 6.738, 10.014], [7.376, 3.288, 16.522], [8.824, 4.387, 7.224], [5.269, 7.273, 12.222], [4.123, 4.831, 14.534], [7.292, 1.156, 8.048], [0.817, 5.374, 10.373], [5.41, 6.345, 5.912], [4.04, 6.929, 9.853], [6.736, 7.254, 5.603], [0.038, 10.031, 10.163], [0.376, 8.959, 7.653], [8.032, 5.595, 7.903], [9.531, 3.603, 8.464], [0.558, 3.048, 8.486], [3.46, 4.846, 8.484], [6.916, 9.828, 6.201], [4.384, 4.306, 13.027], [5.756, 1.237, 10.152], [0.179, 8.973, 6.055], [4.008, 6.889, 5.218], [3.392, 2.081, 8.506], [5.607, 4.732, 5.588], [0.782, 3.978, 11.169], [7.649, 8.38, 6.394], [3.836, 6.4, 8.362], [9.908, 4.815, 6.083], [5.872, 1.86, 5.939], [10.373, 10.334, 11.758], [5.21, 6.528, 7.511], [1.261, 7.852, 9.888], [9.006, 2.411, 11.871], [7.77, 8.082, 8.004], [5.355, 7.441, 10.645], [9.278, 6.946, 9.832], [9.162, 8.438, 5.756], [3.307, 0.58, 7.884], [7.925, 6.814, 8.978], [10.28, 1.409, 11.906], [9.826, 3.826, 11.907], [0.934, 4.253, 5.977], [2.079, 3.833, 12.105], [4.21, 3.451, 8.77], [7.343, 1.278, 9.652], [8.235, 2.376, 10.409], [1.04, 9.258, 9.109], [6.055, 10.294, 10.866], [0.987, 2.714, 5.356], [4.307, 3.576, 10.43], [1.383, 4.032, 7.507], [1.86, 5.415, 5.344], [4.829, 0.07, 7.632], [1.033, 2.876, 9.99], [7.998, 1.953, 13.041], [2.594, 0.757, 6.429], [7.766, 3.491, 6.424], [7.841, 0.155, 15.838], [0.278, 0.039, 5.548], [2.464, 6.873, 5.815], [5.303, 9.034, 10.279], [0.528, 1.597, 7.737], [0.2, 6.841, 10.588], [1.073, 1.298, 6.208], [0.357, 3.306, 20.121], [1.306, 7.5, 15.14], [9.315, 3.579, 16.719], [2.666, 8.638, 23.361], [1.196, 8.641, 21.968], [9.294, 8.24, 17.615], [9.166, 8.649, 21.761], [2.668, 1.636, 23.361], [7.935, 5.168, 19.8], [10.426, 0.027, 19.948], [9.307, 4.955, 18.407], [1.52, 10.39, 23.782], [9.266, 8.105, 15.015], [2.667, 5.134, 23.359], [0.084, 3.388, 22.246], [1.163, 0.987, 17.011], [7.92, 5.14, 23.345], [3.965, 6.887, 23.731], [5.33, 6.889, 22.256], [4.641, 1.539, 19.447], [3.964, 10.387, 23.736], [7.047, 6.561, 16.305], [0.94, 3.484, 17.563], [2.656, 4.775, 19.301], [9.167, 1.639, 21.763], [2.654, 4.421, 15.145], [1.199, 5.137, 21.962], [5.328, 10.388, 22.258], [4.493, 5.252, 19.476], [1.123, 9.711, 12.617], [5.202, 10.289, 20.166], [6.585, 1.505, 18.626], [3.912, 8.642, 21.775], [4.129, 6.556, 14.662], [0.076, 6.876, 20.079], [4.971, 3.373, 20.132], [4.353, 5.983, 17.464], [6.442, 8.64, 21.962], [5.331, 3.388, 22.255], [0.784, 1.673, 18.937], [7.871, 9.91, 19.768], [6.444, 1.637, 21.969], [10.296, 2.677, 15.206], [0.085, 6.889, 22.244], [6.248, 8.652, 19.53], [9.217, 6.892, 23.714], [6.774, 10.386, 23.78], [7.919, 8.64, 23.347], [9.17, 5.141, 21.76], [1.594, 2.773, 15.753], [1.52, 3.389, 23.782], [9.215, 10.391, 23.724], [3.916, 1.635, 21.775], [2.738, 0.969, 18.987], [2.962, 0.187, 16.98], [6.528, 8.737, 14.436], [7.922, 1.638, 23.351], [0.082, 10.391, 22.248], [3.964, 3.384, 23.731], [7.479, 8.43, 16.203], [9.436, 8.585, 19.614], [6.444, 5.14, 21.961], [6.775, 3.392, 23.776], [1.522, 6.886, 23.777], [5.17, 7.003, 20.152], [9.215, 3.39, 23.716], [0.792, 5.111, 19.172], [3.916, 5.135, 21.775], [8.236, 1.484, 19.793], [1.198, 1.64, 21.966], [6.776, 6.89, 23.775], [7.818, 7.29, 19.793], [3.113, 8.769, 17.074], [3.695, 1.801, 12.275], [5.263, 4.332, 15.522], [4.16, 0.591, 13.694], [6.482, 1.534, 16.576], [9.339, 1.926, 18.228], [5.014, 7.982, 13.771], [5.796, 1.182, 14.689], [10.247, 6.938, 16.388], [2.944, 6.943, 16.38], [3.811, 9.224, 14.054], [7.466, 0.154, 13.793], [2.872, 1.225, 15.152], [9.121, 9.701, 12.742], [6.007, 5.271, 16.796], [1.324, 6.394, 17.536], [4.564, 1.384, 17.313], [6.367, 4.987, 18.539], [0.154, 8.303, 13.616], [7.768, 3.317, 20.32], [9.688, 5.231, 15.744], [10.5, 7.016, 12.18], [6.195, 8.971, 17.624]]}, "structure_after_r2SCAN": {"cell_angstrom": [10.5, 10.5, 29.0], "elements": "O O Si O Si O Si O O O O Si O Si O O Si O O O O O O Si O O O O Si O O O Si Si Si O O Si O O Si O Si O O Si Si O O Si O Si Si O Si Si O O O O O O O O O O O Si O O Si Si O O Hf Hf O O O Hf Hf O O O O Hf Hf O Hf O Hf Hf O O O O O O O Hf Hf O O O O O O O O O Hf Hf O O O Hf Hf O O Hf O Hf O O O O Hf O Hf Hf O Hf Hf O O O O O Hf O Hf O O O O O O Sn Sn O Al O Sn Sn O Sn O O Al O O O Sn O O O O", "tags": "00001100111011010101000000110000100001011011001110101111010001100100101011122122111212212221211121221111211112211212122221222111222112221212122111111111111111111111111", "positions_angstrom": [[2.664, 7.051, 7.435], [5.564, 3.476, 7.906], [6.219, 0.589, 6.936], [2.446, 10.055, 8.846], [3.793, 3.329, 11.879], [7.757, 10.222, 10.309], [6.163, 3.412, 6.405], [1.375, 8.033, 5.402], [6.1, 10.244, 12.426], [6.737, 6.725, 10.009], [7.829, 2.998, 16.39], [8.824, 4.387, 7.224], [5.351, 7.285, 12.184], [4.522, 4.766, 14.485], [7.292, 1.156, 8.048], [0.911, 5.32, 10.323], [5.41, 6.345, 5.912], [4.072, 6.914, 9.856], [6.736, 7.254, 5.603], [0.115, 9.973, 10.178], [0.376, 8.959, 7.653], [8.032, 5.595, 7.903], [9.531, 3.603, 8.464], [0.558, 3.048, 8.486], [3.46, 4.846, 8.484], [6.916, 9.828, 6.201], [4.602, 4.244, 12.966], [5.91, 1.221, 10.216], [0.179, 8.973, 6.055], [4.008, 6.889, 5.218], [3.392, 2.081, 8.506], [5.607, 4.732, 5.588], [0.914, 3.944, 11.154], [7.649, 8.38, 6.394], [3.836, 6.4, 8.362], [9.908, 4.815, 6.083], [5.872, 1.86, 5.939], [10.57, 10.272, 11.771], [5.21, 6.528, 7.511], [1.329, 7.799, 9.815], [9.21, 2.328, 11.852], [7.77, 8.082, 8.004], [5.403, 7.435, 10.608], [9.342, 6.901, 9.801], [9.162, 8.438, 5.756], [3.307, 0.58, 7.884], [7.968, 6.813, 8.968], [10.506, 1.35, 11.928], [9.979, 3.766, 11.917], [0.934, 4.253, 5.977], [2.231, 3.801, 12.075], [4.21, 3.451, 8.77], [7.473, 1.224, 9.641], [8.451, 2.253, 10.384], [1.074, 9.222, 9.087], [6.188, 10.223, 10.807], [0.987, 2.714, 5.356], [4.402, 3.548, 10.405], [1.383, 4.032, 7.507], [1.86, 5.415, 5.344], [4.829, 0.07, 7.632], [1.091, 2.844, 9.968], [8.189, 1.843, 12.989], [2.594, 0.757, 6.429], [7.766, 3.491, 6.424], [8.266, -0.029, 15.713], [0.278, 0.039, 5.548], [2.464, 6.873, 5.815], [5.351, 9.023, 10.213], [0.528, 1.597, 7.737], [0.283, 6.783, 10.518], [1.073, 1.298, 6.208], [0.876, 3.058, 20.021], [1.671, 7.274, 15.014], [9.733, 3.335, 16.635], [3.222, 8.392, 23.239], [1.752, 8.395, 21.846], [9.742, 8.043, 17.5], [9.723, 8.403, 21.639], [3.224, 1.39, 23.239], [8.376, 4.938, 19.688], [10.974, -0.243, 19.833], [9.763, 4.708, 18.326], [2.077, 10.143, 23.66], [9.639, 7.915, 14.911], [3.224, 4.888, 23.237], [0.64, 3.141, 22.124], [1.615, 0.79, 16.909], [8.477, 4.893, 23.223], [4.522, 6.64, 23.609], [5.886, 6.642, 22.134], [5.103, 1.283, 19.362], [4.52, 10.141, 23.614], [7.484, 6.423, 16.227], [1.382, 3.277, 17.496], [3.132, 4.568, 19.136], [9.723, 1.392, 21.641], [3.086, 4.406, 15.213], [1.755, 4.89, 21.84], [5.884, 10.142, 22.136], [4.966, 5.009, 19.387], [1.365, 9.643, 12.575], [5.721, 10.049, 20.061], [7.051, 1.288, 18.554], [4.469, 8.396, 21.653], [4.523, 6.476, 14.638], [0.607, 6.662, 19.969], [5.454, 3.132, 20.007], [4.786, 5.836, 17.394], [6.999, 8.393, 21.84], [5.888, 3.141, 22.133], [1.262, 1.42, 18.835], [8.391, 9.677, 19.683], [7.001, 1.39, 21.847], [10.761, 2.484, 15.121], [0.642, 6.642, 22.122], [6.77, 8.419, 19.435], [9.774, 6.645, 23.592], [7.331, 10.14, 23.658], [8.476, 8.393, 23.225], [9.727, 4.894, 21.638], [2.036, 2.656, 15.707], [2.076, 3.142, 23.66], [9.772, 10.145, 23.602], [4.473, 1.389, 21.653], [3.21, 0.725, 18.86], [3.397, -0.04, 16.846], [6.859, 8.602, 14.363], [8.478, 1.391, 23.229], [0.638, 10.145, 22.126], [4.521, 3.138, 23.609], [7.9, 8.286, 16.088], [9.964, 8.353, 19.501], [7.001, 4.893, 21.839], [7.332, 3.146, 23.654], [2.079, 6.639, 23.655], [5.723, 6.741, 20.041], [9.771, 3.144, 23.594], [1.254, 4.872, 19.08], [4.473, 4.888, 21.653], [8.697, 1.263, 19.709], [1.755, 1.393, 21.844], [7.333, 6.644, 23.653], [8.344, 7.058, 19.681], [3.412, 8.534, 17.027], [3.862, 1.761, 12.289], [5.733, 4.25, 15.377], [4.505, 0.534, 13.628], [6.918, 1.284, 16.514], [9.805, 1.692, 18.153], [5.288, 7.94, 13.766], [6.159, 1.027, 14.641], [10.605, 6.7, 16.264], [3.295, 6.704, 16.33], [4.122, 9.202, 14.17], [7.755, 0.012, 13.703], [3.32, 1.18, 15.117], [9.346, 9.609, 12.711], [6.396, 5.18, 16.701], [1.677, 6.152, 17.419], [5.034, 1.102, 17.236], [6.828, 4.757, 18.395], [0.535, 8.164, 13.561], [8.24, 3.094, 20.252], [10.048, 4.996, 15.64], [10.652, 6.959, 12.114], [6.66, 8.823, 17.548]]}, "run_times": ["melt and quench of 2 cells with the learned potential PET-MAD, 64 runs (167 atoms): 3,048 to 6,376 s each on 4 vCPUs (AMD EPYC, Intel Xeon).", "r²SCAN relaxation, 128 runs (167 atoms): 121 to 1,069 s each on 16 vCPUs (AMD EPYC, Intel Xeon).", "HSE06 single point, 2 runs (167 atoms): 649 to 962 s each on 16 vCPUs (Intel Xeon)."]}